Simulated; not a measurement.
{"formula": "MoCo3", "space_group": "P6_3/mmc", "property": "orbital make-up of the electronic states", "method": {"name": "r²SCAN, with Löwdin's projections of the states", "program": "our DFT code", "known_error": "In our tests on 61 crystals, our DFT code and VASP agreed within 0.05 eV on a centre and 1 point on a share nine times in ten, but another choice of orbitals often changes a share by 10 to 60% of itself, and typically moves a centre by 0.1 eV, or by 0.3 for an early metal's d and 0.7 for a metal's p."}, "notes": ["Our DFT code projects the states on free atoms' orbitals, made orthogonal by Löwdin's method, and our own script averages over energy, so counts and shares are approximate.", "A shell's centre is the mean energy of the middle 80% of its filled states, over all its element's atoms, and its marks are the means around their 10% and 90% points. Its count includes its share of the bonds, so a formally empty shell has one too.", "Energies are from the Fermi level, and states are counted down to −12 eV, or −17 for Mo 4d. A shell may have gaps between its marks, so its centre is a mean and needn't be a level. Weight in a distant band can pull a mark far out, and the centre too.", "Densities of states are of both spins, and are converged to about 5%, except beside narrow peaks and in dips. Those at the Fermi level are averaged over about 0.1 eV, so beside a steep edge they take in its tail.", "The rest of the states lies in shells that aren't named, such as most elements' outer s, or in no orbital, as between the atoms. Most metals' empty p shells aren't projected on, so their neighbours' counts and shares take in part of that weight.", "The remaining notes are on the crystal's structure and ground state.", "r²SCAN puts the magnetic metals Cr, Fe and Co too low in energy beside many of their compounds, so one that has been made can seem unstable, most of all where that element is among its competing phases.", "A non-collinear magnetic order, of which none was calculated, may be lower.", "r²SCAN can give a metal moments that are too large, or that the real one lacks, and can choose the wrong order."], "caution": "The crystal's structure or ground state is in some doubt; see the notes after the results.", "structure": {"cell": {"a": 5.076, "c": 4.132}, "sites": [["Mo", "2c", "1/3", "2/3", 0.25], ["Co", "6h", 0.8374, 0.6748, 0.25]], "relaxed_in": "r²SCAN", "starting_structure": "a measured one from the Crystallography Open Database"}, "values": {"filled_shells": {"Mo 4d": {"electrons_per_atom": 5.4, "centre_eV": -3.28, "lower_mark_eV": -5.3, "upper_mark_eV": -0.9}, "Co 3d": {"electrons_per_atom": 7.8, "centre_eV": -2.34, "lower_mark_eV": -4.4, "upper_mark_eV": -0.7}}, "states_at_the_fermi_level_per_eV_per_atom": 0.69, "mean_states_per_eV_per_atom_in_ranges_from_the_fermi_level": {"−1.5 to 0 eV": 1.47, "−0.3 to 0 eV": 0.7, "0 to 0.3 eV": 0.51, "0 to 1.5 eV": 0.97}, "shares_at_the_fermi_level_percent": {"Co 3d": 75, "Mo 4d": 15, "the rest": 9}, "states_at_the_fermi_level_per_eV_per_atom_of_its_element": {"Mo 4d": 0.43, "Co 3d": 0.7}}, "ground_state": {"method": "r²SCAN", "program": "our DFT code", "energy_above_hull_meV_per_atom": 102, "magnetic_order": "antiferromagnetic"}, "notes_on_the_results": {"notes": ["Within 1.5 eV of the Fermi level the density of states, per eV and atom and averaged over about 0.1 eV, is highest (1.96) at −0.90 eV. Within 1.5 eV of the Fermi level it is lowest (0.45) at +0.15 eV.", "The remaining notes are on the crystal's structure and ground state.", "In its magnetic order, a distortion strains the crystal by up to 0.9% and shifts atoms by up to 0.01 Å, which is averaged out in the structure that is given."]}, "run_times": {"this_property": ["Our DFT code, r²SCAN single point with density of states (16 atoms, 252 k-points, 1,664-point k-mesh for the density of states, spin-polarised): 85 s on 16 vCPUs (Intel Xeon)."]}}